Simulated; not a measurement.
{"formula": "Ni6ZnP3", "space_group": "Cmc2_1", "property": "Bader charges", "method": {"name": "r²SCAN, with Bader's analysis of the density", "program": "our DFT code", "known_error": "In our tests on over 100 crystals, our DFT code's and VASP's mean charges of an element differed by 0.01 e in the median, and by about 0.3 e at most, in perchlorates, where our DFT code's match a calculation with all the electrons."}, "notes": ["Sites are numbered by element in the order of the structure's list, and are given only where an element's atoms differ by 0.05 e or more.", "A Bader charge is not an oxidation state: in a salt it's usually smaller, and in an alloy it also counts how the atoms share the space.", "Our own script averages the atoms' charges, and gives any maximum of the density on a bond between two like atoms of a non-metal or metalloid to those atoms.", "Electrons between the atoms, as in an electride, count as an atom's unless the density has a maximum there."], "values": {"mean_charges_e": {"Ni": 0.12, "Zn": 0.42, "P": -0.38}, "charges_of_unlike_sites_e": {"Ni1": 0.13, "Ni2": 0.01, "Ni3": 0.22, "Ni4": 0.07}, "mean_basin_volumes_Å3": {"Ni": 10.8, "Zn": 12.6, "P": 13.5}}, "structure": {"cell": {"a": 7.992, "b": 10.575, "c": 5.594}, "sites": [["Ni", "4a", 0, 0.0196, 0], ["Ni", "4a", 0, 0.2569, 0.1393], ["Ni", "8b", 0.1782, 0.4662, 0.0834], ["Ni", "8b", 0.226, 0.2961, 0.4508], ["Zn", "4a", 0, 0.2008, 0.7103], ["P", "4a", 0, 0.4142, 0.3854], ["P", "8b", 0.1764, 0.112, 0.2831]], "relaxed_in": "r²SCAN", "starting_structure": "a calculated one from the Alexandria database"}, "ground_state": {"method": "r²SCAN", "program": "our DFT code", "energy_above_hull_meV_per_atom": 64, "magnetic_order": "none"}, "run_times": {"this_property": ["Our DFT code, r²SCAN single point with Bader charges (20 atoms, 420 k-points): 1.8 min on 16 vCPUs (Intel Xeon)."]}}